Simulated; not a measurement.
{"formula": "Y3Pt", "space_group": "Pnma", "property": "a calculation that gave no result", "of": {"calculation": "magnetocrystalline anisotropy", "settings": {"functional": "r2SCAN", "self-consistent": false}}, "method": {"name": "magnetocrystalline anisotropy, for the crystal as relaxed in r²SCAN", "program": "dft"}, "caution": "The crystal's structure or ground state is in some doubt; see the notes after the results.", "structure": {"cell": {"a": 7.088, "b": 9.77, "c": 6.479}, "sites": [["Y", "4c", 0.03, 0.25, 0.1381], ["Y", "8d", 0.1729, 0.064, 0.6799], ["Pt", "4c", 0.3825, 0.25, 0.9466]], "relaxed_in": "r²SCAN", "starting_structure": "a calculated one from the Materials Project"}, "ground_state": {"method": "r²SCAN", "program": "dft", "energy_above_hull_meV_per_atom": 0, "magnetic_order": "ferromagnetic"}, "notes_on_the_results": {"notes": ["The anisotropy is not settled, since the spins' response to spin–orbit coupling could not be solved.", "The remaining notes are on the crystal's structure and ground state.", "DFT often gives a metal weak moments that the real one lacks, so this one's may not be real."]}, "run_times": {"this_calculation": ["r²SCAN single point with force-theorem magnetic anisotropy, stopped by an error (16 atoms, 96 k-points, spin-polarised): 1.8 min on 16 vCPUs (AMD EPYC)."]}}